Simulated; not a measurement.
{"material": "W(110) on CaTiO₃(100) (orthorhombic perovskite structure)", "family": "metal films on oxides and halides", "design": {"metal": "W(110)", "substrate": "CaTiO3(100)"}, "interface": "W(110) on CaTiO₃(100) (orthorhombic perovskite structure)", "metal_structure": "bcc", "model": "A clean film on a clean face, at 0 K. It is strained to a common cell with at least six of its atoms to a layer, and never to a smaller one or a multiple of that, even where the two lattices match, so it usually meets the face at many different sites. The work of adhesion is the work to part them, or twice the metal's surface energy if that is less. The contact angle follows from it by the Young–Dupré equation.", "method": "r²SCAN+rVV10 with PAW at 450 eV, in the DFT code. The learned potential PET-MAD searched for the face's reconstruction and the film's placing, and DFT relaxed the lowest that it found, with the ceramic's lower half held and the film's outer layers rigid. There is no dipole correction. Each material's crystal and surface energy, and an insulator's band edges, were calculated once beforehand, and aren't among this design's timed runs.", "check_against_measurements": {"summary": "The work of adhesion was compared with published wetting, mostly read at second hand (Harding 1970, Ogino 1973, Li 1992, Gladkikh 2015, and others). Nearly all is of liquid drops, whose works were divided by 0.78, the median ratio of the liquids' measured tensions to the calculated surface energies. On 46 pairs, changes were 0.73 J/m² off, against 0.84 for predicting none, but changes of substrate alone were no better than predicting none, and Fe, Co and Ni on silica came out about 1 J/m² too low. So the least change is supported only for a change of metal. A single contact angle, fitted to all pairs, does better, at 0.60. Pairs that reacted in the laboratory were left out, though some are allowed here, such as Ti on MgO. The angle was not scored, and the height and the barrier are unchecked. Three pairs that were found later, on Y₂O₃ and BaTiO₃, were missed by 0.4 to 0.6 J/m², and leave those figures nearly as they are. Only 16 of the listed crystals were compared, so the rest are unchecked, as are films of Sb, Bi and compounds.", "properties": {"work of adhesion": {"bar": "missed, with an error in a change of 0.73 J/m² where at most 0.45 was allowed, and 73% of signs right where 80% were needed", "least_change_taken_as_resolved": "0.8 J/m²"}}, "failed": {"a work of adhesion's change between two substrates": "an error in a change of 0.68 J/m², against a bar of 0.45 and 0.60 for predicting no change"}}, "warnings": ["A barrier below about 1 eV may be no barrier at all, since r²SCAN's Fermi level stops near its own conduction edge, which lies up to 0.8 eV below HSE06's.", "There is no Hubbard U, and no spin unless the metal is a magnet, so electrons that pass to the oxide's cations are poorly described."], "caution": "Some of these results are doubtful; see the notes after them.", "work_of_adhesion_J_per_m2": 2.03, "work_to_part_J_per_m2": 2.03, "work_to_part_before_sides_relax_J_per_m2": 3.97, "work_to_part_by_PET_MAD_J_per_m2": 1.54, "given_back_as_sides_relax_J_per_m2": {"film": 0.14, "ceramic": 1.81}, "contact_angle_degrees": 119, "metal_surface_energy_J_per_m2": 3.91, "ceramic_surface_energy_mean_of_both_faces_J_per_m2": 1.37, "first_layer_above_highest_ceramic_atom_angstrom": 1.44, "first_layer_to_nearest_ceramic_atom": {"W–O": {"least_angstrom": 2.07, "mean_angstrom": 2.3, "film_atoms": 6, "film_atoms_near_the_least": 5, "near_means_within_angstrom": 0.35}, "W–Ca": {"least_angstrom": 3.09, "mean_angstrom": 3.44, "film_atoms": 6, "film_atoms_near_the_least": 4, "near_means_within_angstrom": 0.35}, "W–Ti": {"least_angstrom": 2.87, "mean_angstrom": 3.25, "film_atoms": 6, "film_atoms_near_the_least": 4, "near_means_within_angstrom": 0.35}}, "in_the_top_angstrom_of_a_cell_of_the_bare_face": "4 O, 1 Ca and 2 Ti", "area_angstrom2": 40.7, "film_principal_strains": [-0.0175, -0.0228], "angle_as_laid_between_film_shortest_in_plane_bond_and_face_shortest_repeat_degrees": 0.0, "k_mesh": [5, 4, 1], "electron_barrier_with_HSE06_edges_eV": 0.13, "ceramic_HSE06_gap_on_its_mesh_eV": 3.94, "barrier_range_over_the_middle_atoms_eV": 0.87, "barrier_definition": "The bulk's HSE06 conduction edge, lined up on the electrostatic potential at the slab's middle atoms, less the slab's r²SCAN+rVV10 Fermi level. The range is the span of those atoms' line-ups. That span is between single sites of a thin, relaxed slab, and isn't the mean's error. In 173 test designs the innermost atoms alone moved the mean by at most about 0.25 eV.", "bulk_HSE06_and_r2SCAN_edges_seconds_on_16_CPUs": 83, "crystals": ["CaTiO₃ is indexed in Pnma, with a = 5.435 Å, b = 7.608 Å, c = 5.350 Å, as DFT relaxed it. It started from the Crystallography Open Database's entry 1567488, which PET-MAD relaxed first."], "structure_relaxed_by_PET_MAD": {"cell_angstrom": [[0.0, 5.35, 0.0], [-7.608, 0.0, 0.0], [0.0, 0.0, 29.626]], "elements": ["O", "O", "Ca", "O", "Ti", "Ti", "O", "Ca", "O", "O", "O", "O", "Ca", "O", "Ti", "Ti", "O", "Ca", "O", "O", "O", "O", "Ca", "O", "Ti", "Ti", "O", "Ca", "O", "O", "O", "O", "Ca", "O", "Ti", "Ti", "O", "Ca", "O", "O", "W", "W", "W", "W", "W", "W", "W", "W", "W", "W", "W", "W", "W", "W", "W", "W", "W", "W", "W", "W", "W", "W", "W", "W"], "positions_angstrom": [[-3.908, 1.726, 5.5], [-7.503, 1.726, 5.5], [-1.901, 2.681, 6.242], [-5.705, 4.988, 6.15], [-7.523, 0.257, 6.456], [-3.887, 0.257, 6.456], [-1.902, 0.121, 6.401], [-5.705, 2.774, 6.592], [-3.572, 3.74, 7.515], [-0.231, 3.74, 7.515], [-4.096, 1.06, 8.074], [-7.314, 1.06, 8.074], [-1.902, 5.338, 8.905], [-5.706, 3.09, 9.055], [-0.005, 2.808, 9.106], [-3.799, 2.808, 9.106], [-1.902, 2.283, 9.19], [-5.706, 0.095, 9.478], [-3.496, 4.233, 10.292], [-0.308, 4.233, 10.292], [-4.094, 1.552, 10.758], [-7.307, 1.566, 10.799], [-1.941, 2.749, 11.59], [-5.726, 4.997, 11.903], [-7.643, 0.056, 11.859], [-3.78, 0.033, 11.91], [-1.895, 0.438, 11.933], [-5.63, 2.679, 12.037], [-3.482, 3.828, 13.032], [-0.41, 3.809, 13.103], [-3.971, 1.136, 13.532], [-7.454, 1.07, 13.589], [-1.926, -0.022, 14.275], [-5.739, 3.008, 14.35], [-0.03, 2.634, 14.581], [-3.866, 2.656, 14.767], [-1.916, 2.262, 15.084], [-5.654, -0.089, 14.517], [-3.517, 4.388, 15.671], [-0.274, 4.41, 15.907], [-2.022, 4.799, 17.313], [-2.028, 7.345, 17.169], [-4.58, 6.647, 17.429], [-7.056, 5.767, 17.366], [-4.545, 3.902, 17.412], [-7.102, 8.403, 17.353], [-0.738, 3.898, 19.589], [-0.726, 6.588, 19.596], [-3.254, 5.698, 19.623], [-5.807, 4.808, 19.635], [-3.248, 8.368, 19.6], [-5.795, 7.485, 19.656], [-1.995, 4.804, 21.891], [-1.995, 7.479, 21.891], [-4.531, 6.587, 21.891], [-7.067, 5.696, 21.891], [-4.531, 3.912, 21.891], [-7.067, 8.371, 21.891], [-0.727, 3.912, 24.126], [-0.727, 6.587, 24.126], [-3.263, 5.696, 24.126], [-5.799, 4.804, 24.126], [-3.263, 8.371, 24.126], [-5.799, 7.479, 24.126]]}, "structure_relaxed_by_DFT": {"cell_angstrom": [[0.0, 5.35, 0.0], [-7.608, 0.0, 0.0], [0.0, 0.0, 29.626]], "elements": ["O", "O", "Ca", "O", "Ti", "Ti", "O", "Ca", "O", "O", "O", "O", "Ca", "O", "Ti", "Ti", "O", "Ca", "O", "O", "O", "O", "Ca", "O", "Ti", "Ti", "O", "Ca", "O", "O", "O", "O", "Ca", "O", "Ti", "Ti", "O", "Ca", "O", "O", "W", "W", "W", "W", "W", "W", "W", "W", "W", "W", "W", "W", "W", "W", "W", "W", "W", "W", "W", "W", "W", "W", "W", "W"], "positions_angstrom": [[-3.908, 1.726, 5.5], [-7.503, 1.726, 5.5], [-1.901, 2.681, 6.242], [-5.705, 4.988, 6.15], [-7.523, 0.257, 6.456], [-3.887, 0.257, 6.456], [-1.902, 0.121, 6.401], [-5.705, 2.774, 6.592], [-3.572, 3.74, 7.515], [-0.231, 3.74, 7.515], [-4.096, 1.06, 8.074], [-7.314, 1.06, 8.074], [-1.902, 5.338, 8.905], [-5.706, 3.09, 9.055], [-0.005, 2.808, 9.106], [-3.799, 2.808, 9.106], [-1.902, 2.283, 9.19], [-5.706, 0.095, 9.478], [-3.496, 4.233, 10.292], [-0.308, 4.233, 10.292], [-4.105, 1.56, 10.743], [-7.294, 1.577, 10.781], [-1.945, 2.755, 11.583], [-5.722, 4.994, 11.906], [-7.64, 0.068, 11.844], [-3.775, 0.045, 11.894], [-1.9, 0.444, 11.903], [-5.63, 2.678, 12.045], [-3.475, 3.829, 13.034], [-0.408, 3.821, 13.084], [-3.969, 1.145, 13.516], [-7.458, 1.089, 13.568], [-1.918, -0.011, 14.252], [-5.746, 3.009, 14.368], [-0.049, 2.664, 14.545], [-3.858, 2.668, 14.733], [-1.908, 2.287, 15.049], [-5.656, -0.084, 14.453], [-3.49, 4.382, 15.654], [-0.261, 4.407, 15.877], [-2.007, 4.807, 17.291], [-2.039, 7.364, 17.167], [-4.572, 6.645, 17.394], [-7.046, 5.732, 17.345], [-4.53, 3.899, 17.378], [-7.082, 8.365, 17.334], [-0.737, 3.904, 19.532], [-0.736, 6.577, 19.539], [-3.269, 5.701, 19.565], [-5.821, 4.801, 19.588], [-3.255, 8.378, 19.554], [-5.8, 7.48, 19.599], [-1.998, 4.804, 21.841], [-1.998, 7.48, 21.841], [-4.534, 6.588, 21.841], [-7.07, 5.696, 21.841], [-4.534, 3.913, 21.841], [-7.07, 8.372, 21.841], [-0.73, 3.913, 24.076], [-0.73, 6.588, 24.076], [-3.266, 5.696, 24.076], [-5.802, 4.804, 24.076], [-3.266, 8.372, 24.076], [-5.802, 7.48, 24.076]]}, "notes_on_the_results": {"warnings": ["The ceramic's top, from which the height is taken, is at its highest O, and 0.33 Å above the bare face's. Of the atoms in its outer 1 Å, 3 of 4 O have risen by 0.11 to 0.33 Å, 1 of 2 Ti has risen by 0.16 Å, 1 of 4 O has sunk by 0.24 Å and 1 of 1 Ca has sunk by 0.36 Å. The rest have kept their heights within 0.1 Å."]}, "run_times": ["search of a film's placings with PET-MAD (64 atoms): 64 s on 16 vCPUs (AMD EPYC).", "r²SCAN+rVV10 relaxation of a slab, 5 runs (24 to 64 atoms): 45 to 641 s each on 16 vCPUs (AMD EPYC, Intel Xeon).", "r²SCAN+rVV10 levels of a slab (64 atoms): 63 s on 16 vCPUs (Intel Xeon)."]}